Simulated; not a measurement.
{"formula": "Y3Sc7", "space_group": "C2/m", "property": "plasma frequency and Fermi velocity", "method": {"name": "r²SCAN", "program": "The DFT code and BoltzTraP2 26.3.1", "known_error": "In our tests on 28 metals, its plasma frequencies missed the measured ones by 13% in the median and were mostly too high, most of all in the magnets Fe and FeSn, at 1.7 and 2.6 times the measured."}, "notes": ["BoltzTraP2 interpolated the bands from 5969 irreducible k-points. The sums over the Fermi surface are at 300 K, without spin–orbit coupling. The plasma frequency is Drude's, unscreened. All electrons are taken to have one mean free path λ, which isn't calculated. Correlations that make electrons heavier are left out.", "These are the figures of the magnetic order that is given, and can change much with that order.", "The remaining notes are on the crystal's structure and ground state.", "r²SCAN can give a metal moments that are too large, or that the real one lacks, and can choose the wrong order."], "values": {"plasma_frequency_eV": 1.94, "rms_fermi_velocity_1e5_m_per_s": 1.83, "resistivity_times_mean_free_path_1e-16_ohm_m2": 28.2, "lowest_plasma_frequency_eV": 1.42, "highest_plasma_frequency_eV": 2.16, "resistivity_times_mean_free_path_along_best_axis_1e-16_ohm_m2": 21.9, "resistivity_times_mean_free_path_along_worst_axis_1e-16_ohm_m2": 48.6}, "structure": {"cell": {"a": 17.399, "b": 4.94, "c": 6.723, "beta": 105.54}, "sites": [["Y", "2a", 0, 0, 0], ["Y", "4i", 0.1979, 0, 0.6016], ["Sc", "2c", 0, 0, 0.5], ["Sc", "4i", 0.1992, 0, 0.0979], ["Sc", "4i", 0.3993, 0, 0.1995], ["Sc", "4i", 0.4015, 0, 0.7026]], "relaxed_in": "r²SCAN", "starting_structure": "a calculated one from the Alexandria database"}, "ground_state": {"method": "r²SCAN", "program": "dft", "energy_above_hull_meV_per_atom": 85, "magnetic_order": "antiferromagnetic"}, "notes_on_the_results": {"notes": ["The plasma frequency is 2.16 eV at 14° from [10−1], 2.14 along b and 1.42 at 33° from the normal to the ab plane, with a root mean square of 1.94. On their own k-mesh, these sums have 1.20 states per eV and atom at the Fermi level.", "The resistivity times λ is 21.9 × 10⁻¹⁶ Ω m² along b, 24.9 at 14° from [10−1] and 48.6 at 32° from the normal to the ab plane, with a harmonic mean of 28.2."]}, "run_times": {"this_property": ["r²SCAN single point with band energies, 25 runs (20 atoms, 192 k-points, spin-polarised): from 93 s (bands at 300 k-points) to 6.2 min (bands at 543 k-points) on 16 vCPUs, summing to 92 min.", "BoltzTraP2, band interpolation and Boltzmann transport, 5 runs (20 atoms, 34 bands): from 4 s (43 irreducible k-points) to 27 s (2,093 irreducible k-points) on 4 vCPUs, summing to 48 s.", "BoltzTraP2, band interpolation and Boltzmann transport (20 atoms, 34 bands, 5,969 irreducible k-points): 99 s on 32 vCPUs (Intel Xeon).", "Together these used 25 vCPU-hours."]}}